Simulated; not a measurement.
{"step": "Al(N(CH3)2)2Cl* → Al(N(CH3)2)Cl* + N(CH3)2*", "face": "θ-CuAl₂(101)", "about": "Part of a network of reactions for the thermal atomic layer deposition of CuAl2 on itself. The slab was cut from the crystal at rev-vdW-DF2's lattice (a = 6.044, c = 4.870 Å), and is 6.3 Å thick, with its lowest 42% of atoms held and Al and Cu outermost. In rev-vdW-DF2 its surface energy is 20% above that of the lowest face that was tried, (001), at chemical potentials midway between those of the film's equilibria with its two neighbouring solids. In rev-vdW-DF2's tests of this slab with Cl, CO and an adatom, a finer k-mesh than the energies' moved an energy of adsorption by up to 0.03 eV (2.5%), a wider cell (where the site was the same) by 0.01 eV (1.1%), and more held layers by 0.11 eV (10.4%), where the percentages are of those energies' mean size. By rev-vdW-DF2's static energies this ending would take up more Al even at the film's Al-poor limit, so a lone fragment here binds to a face that would probably be partly covered. The film is taken to be this form of the crystal, though it may grow in another, or be amorphous.", "method": "Plane-wave PAW DFT in our DFT code. rev-vdW-DF2 made the structures and vibrations, from starts that learned potentials proposed, and r²SCAN+rVV10, optB88-vdW and RPBE are single points on those structures. optB88-vdW is close kin to rev-vdW-DF2, so their agreement shows little, and RPBE has no dispersion, so it binds large fragments too weakly. A star marks what is adsorbed. Each fragment is alone in its cell on a clean face, where a film that grows is crowded and rough. Energies are electronic, with no zero-point energy unless they say so. The slab is Al48Cu24, with its lowest 30 atoms held, in a cell of 1.41 nm² by 22.5 Å, with a dipole correction. Its k-mesh is 2×2 shifted for structures and 3×3 shifted for energies, which are extrapolated from a Gaussian smearing of 0.2 eV. Each energy had a search for lower electronic states. rev-vdW-DF2's also tested for a magnet, and the other methods have spin only where it found one. Wavenumbers are with the slab held still, so by the reduced mass the stretch of a bond to one of its atoms is too low, by up to about half where that atom is much the lighter. Reactants and products are each at their lowest found, and apart, from runs that aren't among those timed here. Free molecules and solids were relaxed in rev-vdW-DF2 too, in cells and meshes of their own, and each method has one cutoff for them and the slab. Atoms count as bonded within 1.22 times the sum of their covalent radii plus 0.1 Å, and hollows of different stacking aren't told apart.", "search": "The learned potential PET-MAD began 18 scans and 40 guesses with the bonds half made, and refined the lowest, which it also tried at 24 other places. Another learned potential climbed from 32 copies of the lowest tops. DFT tried 4 of the lowest paths, and a lower one may exist. Moves between sites and conformers are taken to be faster than the step. One calculator jumped between all these structures, which is the likely cause of any warning on its trajectory's energy.", "known_errors": ["Against 15 barriers of small molecules on Ru, Rh, Ir and NiAl, derived from measurements (three are those of functionals that match molecular beams, one of them RPBE), the mean absolute error was 0.41 eV (46% of the mean size) in rev-vdW-DF2, 0.50 (55%) in r²SCAN+rVV10, 0.35 (39%) in optB88-vdW and 0.16 (18%) in RPBE. On average rev-vdW-DF2 put the 7 from the gas 0.56 eV (77%) too low, the 5 splittings on the surface 0.29 eV (31%) too low and the 3 recombinations 0.28 eV (22%) too high. In rev-vdW-DF2, 29 differences between them of over 0.2 eV (0.87 on average) were 58% off, and 86% had the right sign. So rev-vdW-DF2 missed our pass mark (0.2 eV and 25%, with differences under 50% off and 85% right in sign). RPBE met it. Trends between faces are barely tested. No measured case had a halogen, a precursor or a large ligand, or was on Mo or a silicide.", "In all 26 whole reactions that were checked against tabulated enthalpies (of metal halides, carbonyls and RuO₄), all four methods put the way from the gaseous precursor to the film too far uphill, by a mean 1.6 to 1.9 eV a molecule (47% to 57% of the mean size). Their spread doesn't show this error, and how it's shared among the steps is unknown.", "A random 162 steps were searched again on PET-MAD alone, about three times as hard and from another seed. In rev-vdW-DF2 its top was over 0.1 eV lower (about 14% of a typical barrier) in 24, and that much higher in 11. Only 10 of the lower ones were converged saddles that lead to the products, and those were at most 0.5 eV lower.", "As a test of the program alone, VASP made r²SCAN+rVV10 single points on the same structures for 1099 steps of smaller fragments without spin. Its barriers differed from our DFT code's by a mean 0.004 eV (0.6% of their mean size), and by at most 0.03."], "outcome": "The top is a saddle that was converged on DFT's forces, with a negative curvature along its mode. DFT relaxations from its two sides gave the structures before and after it. Those could stop at 0.05 eV/Å, so either may be a shelf and no true minimum.", "top_above_the_reactants_eV": {"rev-vdW-DF2": 0.64, "r²SCAN+rVV10": 0.63, "optB88-vdW": 0.66, "RPBE": 0.52, "range": "0.14 eV, 23% of their mean size (0.03 eV without RPBE)"}, "top_above_the_free_molecule_eV": {"rev-vdW-DF2": -1.83, "r²SCAN+rVV10": -2.17, "optB88-vdW": -1.88, "RPBE": -0.39, "range": "1.78 eV, 114% of their mean size (0.34 eV without RPBE)", "signs": "agree"}, "reaction_energy_eV": {"rev-vdW-DF2": 0.12, "r²SCAN+rVV10": 0.04, "optB88-vdW": 0.2, "RPBE": -0.05, "range": "0.25 eV, 244% of their mean size (0.16 eV without RPBE)", "signs": "differ, but only by RPBE's"}, "rates": {"about": "By transition-state theory, at kT/h over the highest in free energy of the top and the two sides, with no tunnelling, diffusion or count of equivalent paths. Where two fragments meet, a constant is per site, and is to be multiplied by both coverages. The adsorbate's atoms vibrate harmonically on a rigid slab, with imaginary modes and those under 50 cm⁻¹ raised to that, which understates the entropy of what is loosely bound.", "°C": [200, 300, 400], "forward": {"rev-vdW-DF2_zero_point_change_to_the_top_eV": -0.06, "rev-vdW-DF2_prefactor_over_the_top_at_300_°C_per_s": "4.5e+13", "log10_rate_constant_per_s": {"rev-vdW-DF2": [7.4, 8.5, 9.4], "r²SCAN+rVV10": [7.5, 8.6, 9.4], "optB88-vdW": [7.2, 8.4, 9.2], "RPBE": [8.7, 9.7, 10.3], "range": [1.5, 1.3, 1.1], "range_without_RPBE": [0.3, 0.2, 0.2]}}, "backward": {"rev-vdW-DF2_zero_point_change_to_the_top_eV": -0.03, "rev-vdW-DF2_prefactor_over_the_top_at_300_°C_per_s": "1.3e+13", "log10_rate_constant_per_s": {"rev-vdW-DF2": [7.7, 8.7, 9.4], "r²SCAN+rVV10": [7.1, 8.2, 8.9], "optB88-vdW": [8.4, 9.3, 9.9], "RPBE": [7.3, 8.4, 9.1], "range": [1.3, 1.1, 1.0], "range_without_RPBE": [1.3, 1.1, 1.0]}}, "from_the_gas": {"about": "Of an ideal gas that is trapped at every collision, and then either leaves or takes this step, on 15 sites a nm².", "collisions_per_site_and_s_at_10_Pa": [6600.0, 6000.0, 5500.0], "log10_chance_per_collision": {"rev-vdW-DF2": [0.0, 0.0, 0.0], "r²SCAN+rVV10": [0.0, 0.0, 0.0], "optB88-vdW": [0.0, 0.0, 0.0], "RPBE": [-2.1, -2.7, -3.1], "range": [2.1, 2.7, 3.1], "range_without_RPBE": [0.0, 0.0, 0.0]}}}, "in_rev-vdW-DF2": {"apart": {"Al(N(CH3)2)2Cl*": "Al to 2 Al and 1 Cu; N to 1 Al (×2)", "Al(N(CH3)2)Cl*": "Al to 1 Al and 1 Cu; N to 1 Al", "N(CH3)2*": "N to 1 Al and 1 Cu"}, "along_the_path": {"before": {"eV_against_the_top_on_the_structures_mesh": -0.43, "parting_Al1–N15_Å": 2.02, "bonded": "Al to 3 Al and 1 Cu; N to 1 Al (×2)"}, "top": {"eV_against_the_top_on_the_structures_mesh": 0.0, "parting_Al1–N15_Å": 2.96, "bonded": "Al to 2 Al and 1 Cu; N to 1 Al (×2)"}, "after": {"eV_against_the_top_on_the_structures_mesh": -0.38, "parting_Al1–N15_Å": 4.11, "bonded": "Al to 2 Al and 1 Cu; N to 1 Al; N to 1 Al and 1 Cu"}}, "at_the_top": {"bonds_to_the_slab_Å": {"Al1–Cu(s)": [2.37], "Al1–Al(s)": [2.83, 3.04], "N6–Al(s)": [2.0], "N15–Al(s)": [1.85]}, "own_bonds_Å": {"Al1–N6": 1.99, "C2–N6": 1.49, "N6–C7": 1.49, "C11–N15": 1.46, "N15–C16": 1.46, "Al1–Cl20": 2.14}, "bader_charge_e": -0.79, "bader_charges_e": {"Al1": 1.66, "C2": 0.27, "N6": -1.5, "C7": 0.27, "C11": 0.33, "N15": -1.38, "C16": 0.32, "Cl20": -0.81}, "work_function_eV": {"clean": 4.6, "with_it": 4.24}, "d_band_centre_of_the_bonded_atoms_when_clean_eV": -3.3, "largest_move_of_a_slab_atom_Å": 0.15, "wavenumbers_cm-1": "93i 38 53 58 75 88 113 150 169 176 193 205 212 227 250 256 266 272 279 310 465 475 499 514 860 927 1007 1037 1067 1071 1082 1112 1129 1139 1203 1225 1380 1384 1406 1406 1415 1423 1425 1435 1439 1440 1454 1458 2866 2868 2902 2908 2912 2933 2959 2965 2969 2977 2982 2996", "structure_Å": "Al1 0.00 0.00 1.66; C2 -2.62 0.51 2.69; H3 -3.55 1.12 2.71; H4 -2.85 -0.46 2.23; H5 -2.28 0.36 3.73; N6 -1.56 1.21 1.91; C7 -1.26 2.51 2.55; H8 -2.15 3.17 2.53; H9 -0.95 2.36 3.59; H10 -0.44 3.02 2.01; C11 0.22 -3.37 2.65; H12 0.19 -2.89 3.65; H13 -0.80 -3.33 2.22; H14 0.47 -4.44 2.81; N15 1.18 -2.71 1.79; C16 2.51 -2.68 2.39; H17 2.47 -2.18 3.38; H18 2.92 -3.70 2.55; H19 3.22 -2.12 1.77; Cl20 0.99 0.17 3.56; Al(s) 1.27 0.83 -0.73; Cu(s) -0.74 -0.81 -0.44; Al(s) -2.13 1.38 0.00; Al(s) 0.87 -2.58 -0.03"}}, "notes": ["No barrier was sought between the gas and its adsorbed state."], "run_times": ["a search for a fragment's poses with the learned potential PET-MAD (92 atoms): 959 s on 16 vCPUs (Intel Xeon).", "a search for a step's saddles with the learned potential PET-MAD (92 atoms): 1,128 s on 16 vCPUs (Intel Xeon).", "rev-vdW-DF2 search for a saddle and its ends in our DFT code, with the learned potential PET-MAD choosing the steps, 2 runs (92 atoms): 492 to 724 s each on 16 vCPUs (AMD EPYC, Intel Xeon).", "rev-vdW-DF2 relaxation of a slab in our DFT code (72 atoms): 53 s on 16 vCPUs (Intel Xeon).", "rev-vdW-DF2 single point on a slab in our DFT code, with a search for lower electronic states, 3 runs (72 to 92 atoms): 18 to 960 s each on 16 vCPUs (AMD EPYC, Intel Xeon).", "r²SCAN+rVV10 single point on a slab in our DFT code, with a search for lower electronic states, 2 runs (72 to 92 atoms): 152 to 298 s each on 16 vCPUs (Intel Xeon).", "optB88-vdW single point on a slab in our DFT code, with a search for lower electronic states, 2 runs (72 to 92 atoms): 28 to 54 s each on 16 vCPUs (AMD EPYC).", "RPBE single point on a slab in our DFT code, with a search for lower electronic states, 2 runs (72 to 92 atoms): 21 to 44 s each on 16 vCPUs (AMD EPYC).", "searches for saddles and their ends with a learned potential, and not DFT (92 atoms): 27 s on one shared H100.", "rev-vdW-DF2 force constants of an adsorbate by finite differences in our DFT code, 4 runs (92 atoms): 328 to 1,135 s each on 16 vCPUs (AMD EPYC, Intel Xeon)."]}